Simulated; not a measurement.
{"property": "binding of a point defect to a dislocation", "host": "Ge", "host_structure": "diamond-cubic", "dislocation": "Lomer edge dislocation", "burgers_vector": "1/2⟨110⟩, 4.02 Å long", "line": "⟨110⟩", "glide_plane": "{001}", "form": "5/7 ring (rings as seen along the line)", "defect": "Sb in place of Ge", "series": ["Substitutes for Ge, and its vacancy, at the Lomer edge dislocation in Ge, by defect", "Sb in place of Ge at the dislocations of Ge, by dislocation", "Substitutional Sb at the Lomer edge dislocation in diamond-cubic elements, by host"], "definition": "The defect's energy in the perfect crystal less that at its best place found at the core, each over the same cell without it, so that a positive value means attraction. The defect is defined by the atoms added and removed, and may take any shape. The main value has the Fermi level 12% of the way up each method's own gap, which is about as near to the middle as the clean cores stay neutral in HSE06, and on each side the charge that HSE06 makes stable there, among those found. The cores' own bands keep their filling.", "cell": "A periodic cell of 560 atoms, 16.1 Å long along the line, has two straight dislocations of opposite sign. Each lies 20 Å from the nearest other, and the cell was strained to cancel its mean stress, except along the line. One dislocation takes the defect.", "method": "Plane-wave PAW DFT in our DFT code, at 0 K, with no vibrations or spin–orbit coupling. Every run has a cutoff of 330 eV (the middle of its fade, and below the program's default for many elements), with our DFT code's larger frozen core for Ge, and Gaussian smearing of 0.01 eV. r²SCAN relaxed the structures, at its own lattice. The values in HSE06 and a dielectric-dependent r²SCAN hybrid (5.6% exact exchange, which is 1/ε∞ in r²SCAN) are single points on those. Each supercell's energy follows our DFT code's search for lower electronic states, magnetic ones included. The reference is a perfect supercell of 576 atoms with the same length along the line. Forces are under 0.02 eV/Å, at the k-point (¼, ¼, ¼). Charged cells have Kumagai and Oba's correction, with r²SCAN's static permittivity (a mean of 17.7), and the two cells are aligned by the potential at the atoms farthest from the cores. A charge counts only where our own test finds its carriers bound to the defect, and not spread through the cell or along a core. A carrier that only a hybrid's own relaxation would trap is missed.", "search": "At the core the learned potential PET-MAD made 60 relaxations, from unlike sites and from random leaps. At each charge of the main search another learned potential relaxed 40 starts. DFT relaxed 9 structures: the lowest of those and some sites picked for their strain or bonding, and at other charges its own lowest and some with a bond opened. The perfect crystal was searched likewise, with 3 in DFT.", "known_errors": "This kind of calculation missed its small check against measurements. In Si, r²SCAN binds neutral O 44% and neutral B 90% more strongly than measured, and neutral Au 53% more weakly, though measurements average over sites. A weaker check of sites, mostly against images of nitride alloys, passed with 9 of 10: in eight cases in GaN, AlN and diamond (four from one experiment) r²SCAN puts the solute on the observed side of the core, as its size alone would, and in GaN it picks the dislocation that gathers more Al, but not the one that gathers more Mg. Binding energies in other hosts, and the charge levels, are unchecked. In 15 repeats, a cell with 1.8 times the atoms changed r²SCAN's binding by 0.025 eV (3%) on average, and by up to 0.08 eV (20%) for a charged dopant in GaAs. In 5, a longer line changed it by 0.016 eV (1%) on average. In 29 random cases, two searches from different seeds, one twice as wide and neither with exchanges of atoms, gave main values within 0.05 eV in 25. For a vacancy and an interstitial in SiC they differed by 0.6 and 0.7 eV (19 and 66%). In 6 cases the energy at some charge differed by over 0.1 eV, so the other charges and the levels are less sure. On 67 bindings in 14 semiconductors, r²SCAN in VASP differed by 0.024 eV (2%) on average, and at most by 0.18 eV (43%), for Cu in InP. That leaves out five in which VASP ended in another spin state, and those in which it gave no value. In 58 tests of r²SCAN, PBEsol and RPBE on small cells, these settings gave forces within 0.5% of those at 600 eV with the default cores.", "doubts": ["Some of these results are doubtful; see the notes after them."], "charge": {"at_the_core": 1, "in_the_perfect_crystal": 1}, "binding_energy_eV": {"r²SCAN": 0.41, "HSE06": 0.35, "dielectric-dependent r²SCAN hybrid": 0.41}, "agreement": "All find attraction. They span 0.06 eV, or 15% of their mean size.", "by_charge": {"+1": {"r²SCAN at the core": "4 Ge at 2.71–2.87 Å, 0.0 μB", "r²SCAN in the perfect crystal": "4 Ge at 2.63–2.64 Å, 0.0 μB", "binding_eV": {"r²SCAN": 0.41, "HSE06": 0.35}}, "0": {"r²SCAN at the core": "4 Ge at 2.71–2.89 Å, 1.0 μB, but not stable while the clean core is neutral, so the core itself may hold these carriers", "r²SCAN in the perfect crystal": "leaves electrons in a band"}, "−1": {"r²SCAN at the core": "leaves electrons in a band", "r²SCAN in the perfect crystal": "leaves electrons in a band"}}, "charge_levels": {"about": "Transitions between the charges that count, in eV above the perfect crystal's valence edge, so with no shallow, hydrogen-like ones. HSE06 has only the charges that r²SCAN makes stable in or near its gap, at the core or in the crystal. The core's are given only within the window in which the clean core stays neutral, as judged by the clean array's bands and by opening a bond to trap two carriers.", "HSE06": {"crystal's_gap": 0.77, "in_the_perfect_crystal": "none found", "window": [0.05, 0.14], "at_the_core": "none found", "binding_eV_with_the_Fermi_level_at_the_window's_ends": [0.35, 0.35]}}, "by_place": {"about": "r²SCAN's binding at each unlike place that it relaxed, with the charge +1 there and in the perfect crystal. ", "columns": ["x from the core's middle (Å)", "y", "the clean site's volume (% over the crystal's)", "nearest atoms", "binding (eV)"], "rows": [[0.0, -2.8, 22.3, "4 Ge at 2.71–2.87 Å", 0.41], [-2.3, -1.6, 11.6, "4 Ge at 2.67–2.88 Å", 0.28], [0.0, -4.4, 10.2, "4 Ge at 2.70–2.74 Å", 0.25], [10.1, -7.6, 0.1, "4 Ge at 2.61–2.66 Å", 0.0, "between the dislocations"], [0.0, 4.6, -10.7, "4 Ge at 2.55–2.57 Å", -0.15]]}, "structures_in_r²SCAN": {"about": "Of the main states. Atoms are given in Å from the guest, with z along the line, and at the core y normal to {001}. The crystal's nearest neighbours are 2.46 Å apart. A Löwdin charge depends on its basis, and suits only a comparison of the two places.", "clean_core": {"period_ang": 4.02, "in_8.03_ang_of_line": {"rings_of_3_4_5_or_7_atoms": {"5": 4, "7": 4}, "atoms_without_their_four_usual_neighbours": {}}, "shortest_and_longest_bonds_ang": {"Ge–Ge": [2.37, 2.69]}, "least_and_greatest_bond_angle_deg": [97, 129]}, "at_the_core": {"ang_from_the_core's_middle": 2.8, "side": "away from the extra half-plane (stretched)", "clean_site's_Voronoi_volume_percent_over_the_crystal's": 22.3, "clean_site's_neighbours": {"Ge": 4}, "electron's_potential_energy_at_the_clean_site_over_the_far_atoms'_eV": -0.31, "nearest_atoms": "4 Ge at 2.71–2.87 Å", "ang_off_its_site": 0.07, "host_atoms_that_moved_over_0.3_bonds": 0, "Lowdin_charge_e": 0.28, "moment_added_to_the_cell_muB": 0.0, "charge_correction_eV": 0.04, "atoms": ["Sb 0.00 0.00 0.00", "Ge 0.00 -1.68 2.12", "Ge 0.00 -1.68 -2.12", "Ge 2.57 1.29 0.00", "Ge -2.57 1.29 0.00", "Ge 0.00 -0.05 4.04", "Ge 0.00 -0.05 -4.04", "Ge -2.08 -3.17 -2.01", "Ge 2.08 -3.17 2.01", "Ge -2.08 -3.17 2.02", "Ge 2.08 -3.17 -2.02", "Ge -2.82 2.65 -2.04", "Ge 2.82 2.66 2.04", "Ge -2.82 2.66 2.05", "Ge 2.82 2.66 -2.05"]}, "in_the_perfect_crystal": {"nearest_atoms": "4 Ge at 2.63–2.64 Å", "ang_off_its_site": 0.0, "host_atoms_that_moved_over_0.3_bonds": 0, "Lowdin_charge_e": 0.37, "moment_added_to_the_cell_muB": 0.0, "charge_correction_eV": 0.04, "atoms": ["Sb 0.00 0.00 0.00", "Ge 1.25 -0.88 -2.15", "Ge 1.25 -0.88 2.15", "Ge 0.00 2.64 0.00", "Ge -2.49 -0.88 0.00", "Ge -0.01 0.01 4.06", "Ge -0.01 0.01 -4.06", "Ge -2.33 -3.33 0.00", "Ge -3.51 0.01 2.04", "Ge -3.51 0.01 -2.04", "Ge -1.18 3.31 2.04", "Ge 1.17 -3.33 2.02", "Ge 1.17 -3.33 -2.02", "Ge 2.36 3.31 0.00", "Ge 3.53 0.01 2.02", "Ge 3.53 0.01 -2.02", "Ge -1.18 3.31 -2.04"]}}, "notes_on_the_results": {"doubts": ["In r²SCAN the clean cell would itself take up charge at that Fermi level, so the neutral line isn't the true reference there.", "Our DFT code warned of gap_may_close in HSE06 and the dielectric-dependent r²SCAN hybrid.", "So whatever happens over about 5 Å from a core may owe more to the cell than to a lone dislocation."]}, "run_times": ["r²SCAN relaxation of the host alone in the dipole's cell, with a search for lower electronic states, in our DFT code (560 atoms): 370 s on 32 vCPUs (AMD EPYC).", "a search of a defect's sites and shapes, with the learned potential PET-MAD, 2 runs (560 to 576 atoms): 137 to 159 s each on 16 vCPUs (AMD EPYC, Intel Xeon).", "r²SCAN relaxation of the defect in the dipole's cell, with a search for lower electronic states, in our DFT code, 5 runs (560 atoms): 384 to 1,840 s each on 32 vCPUs (AMD EPYC, Intel Xeon).", "relaxations with a learned potential, and not DFT, 6 runs (560 to 576 atoms): 4 to 7 s each on one shared H100.", "r²SCAN relaxation of the defect in the dipole's cell, with a search for lower electronic states, in our DFT code, 4 runs (560 atoms): 31 to 61 s each on one H100.", "HSE06 single point of the defect in the dipole's cell, with a search for lower electronic states, in our DFT code, 3 runs (560 atoms): 49 to 86 s each on one H100.", "HSE06 single point of the host alone in the dipole's cell, with a search for lower electronic states, in our DFT code (560 atoms): 45 s on one H200.", "r²SCAN relaxation of carriers that the clean core traps, in the dipole's cell, with a search for lower electronic states, in our DFT code, 2 runs (560 atoms): 383 to 656 s each on 32 vCPUs (AMD EPYC).", "dielectric-dependent r²SCAN hybrid single point of the defect in the dipole's cell, with a search for lower electronic states, in our DFT code (560 atoms): 63 s on one H100.", "dielectric-dependent r²SCAN hybrid single point of the host alone in the dipole's cell, with a search for lower electronic states, in our DFT code (560 atoms): 55 s on one H200.", "r²SCAN relaxation of the host alone in the perfect supercell, with a search for lower electronic states, in our DFT code (576 atoms): 359 s on 32 vCPUs (AMD EPYC).", "r²SCAN relaxation of the defect in the perfect supercell, with a search for lower electronic states, in our DFT code, 3 runs (576 atoms): 358 to 861 s each on 32 vCPUs (AMD EPYC).", "HSE06 single point of the defect in the perfect supercell, with a search for lower electronic states, in our DFT code (576 atoms): 46 s on one H200.", "HSE06 single point of the host alone in the perfect supercell, with a search for lower electronic states, in our DFT code (576 atoms): 46 s on one H200.", "dielectric-dependent r²SCAN hybrid single point of the defect in the perfect supercell, with a search for lower electronic states, in our DFT code (576 atoms): 62 s on one H200.", "dielectric-dependent r²SCAN hybrid single point of the host alone in the perfect supercell, with a search for lower electronic states, in our DFT code (576 atoms): 62 s on one H200."]}